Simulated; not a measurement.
{"material": "amorphous SiO₂/largely crystalline HfO₂ with an oxide layer of Tc, at 10.9×10¹⁴ cations/cm²", "family": "thinner and thicker dipole layers between amorphous silica and largely crystalline hafnia", "design": {"dopant": "Tc", "codopant": null, "share": 50, "cations": 12}, "added_cations_1e14_per_cm2": {"Tc": 10.88}, "method": "Learned potentials made this structure. NEP89 quenched the two films, and PET-MAD relaxed them, and then, with every mass set to 25 u, melted the middle of the stack at 5000 K, held it at 3200 K for 4.5 ps, cooled it to 1400 K in 9 ps and then to 100 K, and relaxed it. r²SCAN at 500 eV (PAW, Γ point, dipole correction) then relaxed it for up to 12 steps, towards 0.12 eV/Å. Atoms tagged 0 stayed where the potentials put them, and those tagged 2 moved as one body. The undoped stacks' and crystalline oxides' values were calculated beforehand in the DFT code, with the same PAW files. A threshold shift is the vacuum step of a blank, which is the same stack with a layer of HfO₂, less this stack's. In trials with Tc alone, at eight cations a cell, no chain of bonds joined the silica to the hafnia in 8 of 11 cells. The shift of such a cell is that of two separate faces with the oxide between them, and not of a bonded gate stack. The blank's layer has as many cations as this one. What HSE06 adds to the blank is taken from a blank with eight. No cell was tested for whether bonds still join the silica to the hafnia.", "check_against_measurements": "At this dose the method failed its check. With La, Al and Y, mean shifts from the blank were 0.37 V off, where predicting no shift gives 0.29, though the three came out in the measured order. From the stack with no layer, which wasn't the check's zero, they were 0.20 V off. The measured values were interpolated or scaled from other doses, and the other elements and quantities are unchecked at this one. No measured shift was compared for Tc.", "limits": "There is no silicon channel, gate metal or fixed charge, and the layer was put at the interface by hand. The potentials have no explicit long-range electrostatics. PET-MAD's energies favour large dipoles more than r²SCAN's do, so it probably exaggerates differences between layers. The slab's free faces can set its gap. The melt's height is fixed by an assumed volume for each oxide, which the added thickness mostly repeats.", "note": "This is one small glass. Its step scatters from glass to glass by 0.6 to 1.2 V, depending on the layer, so only the mean of many is a prediction. A state's shares are as the DFT code divides it among the atoms, and another division would give other shares.", "zero_of_the_shifts": "The blank only adds HfO₂ to HfO₂, which should shift nothing, yet its vacuum step lies 0.41 ± 0.05 V from that of the stack with no layer, for an unknown cause. So the zero of these shifts is unsure by about that much, and those from the blank were mostly more negative than the measured ones.", "r2SCAN": {"vacuum_step_hafnia_less_silica_eV": -0.54, "slab_gap_eV": 0.932, "highest_filled_state_shares": {"Si": 0.0, "O": 0.95, "Hf": 0.05, "Tc": 0.0}, "lowest_empty_state_shares": {"Si": 0.01, "O": 0.46, "Hf": 0.0, "Tc": 0.53}, "threshold_shift_V": -1.183, "largest_force_left_eV_per_angstrom": 0.946, "dopants": {"Tc": {"effective_coordination_number": 3.87, "oxygen_bond_angstrom": 1.72, "share_of_its_oxygens_on_Si": 0.09, "share_of_its_oxygens_on_Hf": 0.23}}, "Si_O_Si_bridges": 46, "oxygens_on_one_Si": 4, "O_O_bonds": 0}, "structure_from_the_learned_potentials": {"cell_angstrom": [10.5, 10.5, 35.0], "elements": "Si Si O O Si O O Si O Si Si Si O O O O Si Si O O O O Si O O O O O Si O Si O O O O O Si O Si O Si O O O O O O O O O Si O Si Si Si Si O Si O O O O O Si Si O O O O O O Si O O O O O O Hf O O O O O Hf O O Hf O Hf O O Hf O O O Hf Hf O Hf Hf O O Hf O O O O Hf Hf O Hf Hf Hf O O O O Hf O O O O O O O Hf O Hf Hf O O Hf O O O O Hf Hf Hf O Hf O O O O O O O O Tc O O O O O O Tc O Tc O O Tc O O O O O O O Tc O O Tc O O O O O O O Tc Tc Tc Tc O O O Tc Tc O O O O O O O O", "tags": "100111101110010111010010101001011010100111000111111010001110000100111010112212212112222221111121121222211212222121211112221111112122212121211122111111111111111111111111111111111111111111111111111111", "positions_angstrom": [[7.145, 3.41, 11.996], [10.06, 7.42, 6.15], [2.42, 7.739, 7.288], [3.631, 8.005, 9.587], [10.104, 9.45, 12.829], [0.602, 3.705, 9.179], [6.359, 5.637, 9.951], [6.4, 3.985, 6.696], [5.329, 10.16, 10.217], [1.157, 1.34, 11.862], [7.527, 0.546, 12.303], [7.18, 6.887, 5.843], [9.618, 8.591, 7.202], [4.191, 0.934, 12.223], [2.889, 2.609, 8.212], [0.8, 9.222, 9.571], [0.047, 5.03, 9.97], [7.528, 4.606, 9.455], [6.654, 5.325, 5.754], [0.534, 6.571, 9.703], [2.307, 5.9, 5.492], [6.117, 7.909, 5.113], [5.115, 5.078, 10.856], [0.992, 3.598, 6.686], [4.196, 4.188, 9.857], [8.722, 7.001, 5.284], [5.678, 8.768, 17.731], [6.251, 1.048, 8.26], [8.091, 9.01, 7.566], [5.751, 4.246, 12.118], [3.432, 8.661, 8.138], [1.818, 0.99, 10.42], [5.913, 10.315, 15.499], [0.709, 1.144, 8.134], [7.33, 3.274, 10.373], [4.889, 4.062, 7.266], [10.052, 3.729, 12.486], [2.571, 5.163, 7.967], [4.986, 8.916, 5.738], [1.925, 7.68, 11.529], [1.53, 0.09, 9.082], [9.962, 8.342, 11.636], [0.806, 8.001, 5.246], [0.138, 6.085, 6.911], [6.625, 2.439, 6.115], [6.351, 9.992, 12.635], [7.651, 0.733, 10.698], [8.485, 4.152, 12.528], [7.5, 8.108, 15.797], [8.972, 5.209, 9.715], [3.483, 7.644, 11.152], [2.778, 10.134, 8.131], [0.643, 7.935, 10.572], [1.266, 2.675, 8.021], [3.678, 4.028, 8.332], [6.469, 0.862, 6.635], [4.21, 6.252, 11.46], [4.968, 10.091, 11.803], [7.113, 2.02, 12.82], [7.447, 4.266, 7.895], [7.717, 10.283, 6.579], [4.834, 8.659, 7.344], [3.55, 8.438, 5.051], [6.717, 0.131, 9.527], [1.484, 5.181, 6.741], [7.299, 7.582, 7.329], [2.142, 2.192, 12.846], [7.69, 9.424, 9.049], [0.876, 10.401, 12.546], [5.354, 0.035, 5.71], [4.149, 8.757, 12.096], [2.321, 7.546, 5.673], [2.544, 7.883, 26.279], [2.893, 1.697, 24.027], [3.566, 4.317, 29.898], [6.012, 7.812, 29.945], [7.561, 6.123, 24.443], [6.331, 6.06, 28.133], [7.448, 0.812, 28.413], [2.398, 4.156, 25.983], [3.61, 6.056, 27.937], [2.778, 9.541, 24.209], [4.937, 4.282, 26.202], [8.865, 9.559, 27.936], [7.449, 4.311, 28.419], [8.819, 7.812, 29.894], [3.565, 0.812, 29.888], [2.2, 7.809, 28.415], [6.007, 0.807, 29.938], [1.053, 4.528, 24.38], [7.719, 7.836, 26.382], [4.776, 2.291, 14.48], [9.032, 9.521, 25.826], [2.366, 6.177, 24.354], [8.813, 0.814, 29.89], [5.018, 7.678, 25.788], [6.403, 4.357, 24.807], [10.113, 6.059, 29.522], [0.076, 9.559, 24.423], [2.2, 4.311, 28.419], [4.865, 9.557, 29.517], [6.33, 2.562, 28.131], [1.085, 9.56, 28.135], [3.443, 0.327, 22.542], [0.249, 2.586, 24.366], [6.01, 4.307, 29.949], [10.367, 6.284, 24.215], [8.859, 2.565, 27.937], [4.862, 6.058, 29.525], [2.197, 0.812, 28.418], [3.61, 2.568, 27.939], [1.208, 7.878, 24.69], [7.451, 7.809, 28.419], [3.821, 2.515, 25.723], [1.081, 6.059, 28.128], [5.315, 0.445, 22.82], [10.187, 0.834, 26.141], [10.292, 7.823, 26.183], [9.173, 2.613, 25.808], [8.817, 4.317, 29.895], [3.613, 9.557, 27.933], [1.08, 2.56, 28.128], [7.711, 0.732, 26.113], [0.913, 0.607, 22.503], [10.178, 4.446, 25.925], [10.166, 6.47, 20.072], [1.153, 0.78, 24.72], [2.036, 4.051, 20.002], [10.112, 9.559, 29.524], [3.806, 5.986, 25.749], [0.762, 7.807, 29.945], [0.756, 0.812, 29.946], [4.862, 2.56, 29.524], [5.832, 7.866, 22.79], [0.76, 4.308, 29.945], [7.714, 4.365, 26.355], [3.569, 7.81, 29.887], [4.05, 9.558, 25.869], [10.111, 2.56, 29.522], [9.036, 6.192, 25.864], [5.011, 0.895, 25.939], [6.467, 1.075, 24.378], [6.336, 9.558, 28.125], [8.859, 6.062, 27.936], [3.143, 10.33, 17.189], [10.315, 8.775, 14.28], [9.447, 2.03, 21.092], [10.35, 7.932, 17.073], [3.893, 2.36, 17.93], [10.302, 2.246, 11.814], [9.831, 3.201, 15.626], [4.697, 7.639, 15.275], [2.688, 6.39, 21.268], [1.278, 1.581, 18.184], [7.392, 5.578, 20.067], [3.274, 9.237, 21.275], [5.182, 5.884, 24.224], [0.184, 7.454, 15.499], [0.135, 4.833, 22.273], [5.963, 8.742, 16.082], [8.521, 5.829, 17.622], [0.341, 4.782, 11.555], [3.272, 7.695, 20.327], [5.884, 5.091, 15.294], [5.275, 2.754, 24.233], [9.479, 9.826, 20.911], [3.24, 1.826, 21.162], [3.452, 5.196, 14.095], [8.65, 6.839, 22.196], [9.951, 1.526, 15.749], [3.466, 1.429, 13.938], [2.465, 0.781, 26.32], [2.5, 3.966, 22.82], [6.412, 7.756, 24.332], [3.67, 5.345, 16.842], [7.773, 2.776, 24.359], [8.208, 3.592, 15.684], [0.152, 3.917, 16.907], [9.767, 6.1, 15.124], [2.269, 7.857, 18.985], [1.814, 7.05, 15.398], [2.659, 1.448, 17.234], [10.249, 6.481, 21.893], [3.098, 3.598, 21.216], [4.364, 5.788, 15.377], [0.098, 3.718, 14.008], [3.442, 10.346, 14.464], [7.937, 8.067, 19.095], [9.696, 0.619, 21.958], [8.475, 6.484, 19.162], [2.356, 1.978, 15.495], [4.816, 7.3, 19.81], [5.906, 9.52, 24.842], [8.459, 0.534, 23.206], [4.616, 4.265, 20.974], [0.766, 7.787, 22.418], [8.837, 10.423, 12.961], [7.994, 8.592, 24.118]]}, "structure_after_r2SCAN": {"cell_angstrom": [10.5, 10.5, 35.0], "elements": "Si Si O O Si O O Si O Si Si Si O O O O Si Si O O O O Si O O O O O Si O Si O O O O O Si O Si O Si O O O O O O O O O Si O Si Si Si Si O Si O O O O O Si Si O O O O O O Si O O O O O O Hf O O O O O Hf O O Hf O Hf O O Hf O O O Hf Hf O Hf Hf O O Hf O O O O Hf Hf O Hf Hf Hf O O O O Hf O O O O O O O Hf O Hf Hf O O Hf O O O O Hf Hf Hf O Hf O O O O O O O O Tc O O O O O O Tc O Tc O O Tc O O O O O O O Tc O O Tc O O O O O O O Tc Tc Tc Tc O O O Tc Tc O O O O O O O O", "tags": "100111101110010111010010101001011010100111000111111010001110000100111010112212212112222221111121121222211212222121211112221111112122212121211122111111111111111111111111111111111111111111111111111111", "positions_angstrom": [[7.185, 3.388, 12.0], [10.06, 7.42, 6.15], [2.42, 7.739, 7.288], [3.646, 8.008, 9.585], [10.121, 9.385, 12.816], [0.606, 3.697, 9.181], [6.372, 5.616, 9.946], [6.4, 3.985, 6.696], [5.349, 10.152, 10.23], [1.198, 1.277, 11.918], [7.568, 0.526, 12.303], [7.18, 6.887, 5.843], [9.618, 8.591, 7.202], [4.234, 0.887, 12.258], [2.889, 2.609, 8.212], [0.812, 9.21, 9.558], [0.058, 5.023, 9.973], [7.55, 4.6, 9.455], [6.654, 5.325, 5.754], [0.57, 6.551, 9.697], [2.307, 5.9, 5.492], [6.117, 7.909, 5.113], [5.133, 5.051, 10.852], [0.992, 3.598, 6.686], [4.214, 4.159, 9.849], [8.722, 7.001, 5.284], [6.067, 9.012, 18.164], [6.251, 1.048, 8.26], [8.091, 9.01, 7.566], [5.789, 4.224, 12.105], [3.432, 8.661, 8.138], [1.814, 0.967, 10.442], [6.55, 10.326, 15.807], [0.709, 1.144, 8.134], [7.389, 3.267, 10.376], [4.889, 4.062, 7.266], [10.095, 3.717, 12.517], [2.571, 5.163, 7.967], [4.986, 8.916, 5.738], [1.946, 7.68, 11.521], [1.528, 0.088, 9.087], [9.966, 8.308, 11.598], [0.806, 8.001, 5.246], [0.138, 6.085, 6.911], [6.625, 2.439, 6.115], [6.404, 9.96, 12.641], [7.668, 0.729, 10.694], [8.521, 4.117, 12.564], [7.833, 7.965, 16.349], [8.989, 5.221, 9.704], [3.505, 7.626, 11.149], [2.778, 10.134, 8.131], [0.668, 7.921, 10.557], [1.266, 2.675, 8.021], [3.678, 4.028, 8.332], [6.469, 0.862, 6.635], [4.212, 6.22, 11.432], [5.018, 10.046, 11.82], [7.141, 1.997, 12.823], [7.447, 4.266, 7.895], [7.717, 10.283, 6.579], [4.834, 8.659, 7.344], [3.55, 8.438, 5.051], [6.726, 0.131, 9.53], [1.484, 5.181, 6.741], [7.299, 7.582, 7.329], [2.214, 2.072, 12.917], [7.695, 9.424, 9.046], [0.922, 10.322, 12.576], [5.354, 0.035, 5.71], [4.194, 8.715, 12.103], [2.321, 7.546, 5.673], [2.591, 7.391, 27.078], [2.921, 1.208, 24.814], [3.607, 3.81, 30.702], [6.052, 7.304, 30.75], [7.609, 5.597, 25.235], [6.372, 5.552, 28.938], [7.489, 0.305, 29.218], [2.441, 3.655, 26.792], [3.651, 5.549, 28.742], [2.833, 9.055, 25.008], [4.978, 3.782, 27.006], [8.906, 9.052, 28.741], [7.49, 3.804, 29.224], [8.86, 7.305, 30.698], [3.606, 0.305, 30.693], [2.241, 7.302, 29.219], [6.047, 0.3, 30.743], [1.103, 4.014, 25.204], [7.755, 7.327, 27.168], [4.785, 2.471, 14.437], [9.061, 9.02, 26.625], [2.412, 5.67, 25.181], [8.854, 0.307, 30.694], [5.067, 7.175, 26.633], [6.447, 3.842, 25.624], [10.154, 5.552, 30.327], [0.106, 9.056, 25.211], [2.241, 3.804, 29.224], [4.906, 9.05, 30.321], [6.371, 2.055, 28.935], [1.126, 9.053, 28.94], [3.523, -0.145, 23.366], [0.296, 2.091, 25.185], [6.051, 3.8, 30.753], [10.405, 5.761, 24.993], [8.9, 2.058, 28.741], [4.903, 5.551, 30.329], [2.237, 0.304, 29.222], [3.65, 2.06, 28.743], [1.254, 7.376, 25.496], [7.492, 7.302, 29.223], [3.856, 2.011, 26.528], [1.122, 5.552, 28.932], [5.39, -0.069, 23.621], [10.23, 0.322, 26.948], [10.328, 7.317, 26.966], [9.218, 2.108, 26.62], [8.858, 3.81, 30.699], [3.654, 9.05, 28.737], [1.12, 2.053, 28.932], [7.756, 0.224, 26.92], [0.868, 0.126, 23.281], [10.23, 3.949, 26.737], [10.41, 6.132, 20.862], [1.185, 0.281, 25.521], [1.969, 3.489, 20.839], [10.153, 9.052, 30.328], [3.848, 5.487, 26.569], [0.802, 7.3, 30.749], [0.797, 0.304, 30.751], [4.903, 2.053, 30.328], [5.808, 7.373, 23.644], [0.801, 3.8, 30.75], [7.762, 3.855, 27.155], [3.61, 7.303, 30.692], [4.085, 9.066, 26.686], [10.152, 2.053, 30.326], [9.077, 5.683, 26.66], [5.049, 0.396, 26.755], [6.502, 0.576, 25.195], [6.377, 9.051, 28.93], [8.9, 5.555, 28.741], [3.409, 10.249, 17.249], [10.269, 8.61, 14.224], [9.28, 1.08, 21.708], [10.629, 8.493, 17.104], [3.431, 2.345, 18.142], [10.365, 2.217, 11.896], [10.089, 3.184, 15.684], [5.052, 7.821, 15.714], [2.71, 6.026, 21.747], [1.06, 0.915, 18.027], [7.792, 5.068, 20.157], [3.284, 8.807, 22.051], [5.236, 5.416, 25.058], [0.567, 7.756, 15.659], [0.227, 4.342, 23.023], [6.394, 8.822, 16.538], [9.505, 5.68, 18.118], [0.351, 4.764, 11.553], [3.418, 7.371, 20.974], [5.823, 5.128, 15.67], [5.31, 2.252, 25.045], [9.516, 8.928, 22.005], [3.33, 1.347, 21.965], [3.574, 5.686, 14.256], [8.721, 6.258, 22.926], [9.917, 1.524, 15.583], [3.601, 1.385, 14.005], [2.503, 0.273, 27.115], [2.584, 3.498, 23.611], [6.453, 7.245, 25.166], [3.519, 5.656, 17.012], [7.82, 2.265, 25.174], [8.586, 3.8, 16.026], [0.678, 3.556, 16.891], [10.617, 6.125, 15.648], [2.592, 7.685, 19.549], [2.246, 7.847, 15.517], [2.541, 1.2, 17.282], [10.347, 5.989, 22.698], [3.119, 3.11, 21.995], [4.429, 6.051, 15.658], [0.168, 3.797, 14.028], [3.998, 10.368, 14.576], [8.289, 7.682, 19.534], [9.664, -0.11, 22.798], [8.961, 6.149, 19.63], [2.384, 1.668, 15.471], [5.019, 7.027, 20.628], [5.954, 9.01, 25.677], [8.468, -0.022, 24.089], [4.587, 3.838, 21.651], [0.879, 7.259, 23.267], [8.892, 10.406, 12.932], [8.038, 8.042, 24.898]]}, "run_times": ["melt and quench of 2 cells with the learned potential PET-MAD, 64 runs (198 atoms): 2,517 to 8,341 s each on 4 vCPUs (AMD EPYC, Intel Xeon).", "r²SCAN relaxation, 91 runs (198 atoms): 390 to 1,770 s each on 16 vCPUs (AMD EPYC, Intel Xeon).", "HSE06 single point (198 atoms): 1,706 s on 16 vCPUs (AMD EPYC).", "r²SCAN relaxation, 2 runs (198 atoms): 1,779 to 1,845 s each on 16 vCPUs (AMD EPYC, Intel Xeon)."]}